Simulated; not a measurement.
{"formula": "Cs2RbKV2O7", "space_group": "C2/m", "property": "band gap", "method": {"name": "HSE06, without phonons or spin–orbit coupling, but for the values that name the coupling", "program": "dft"}, "notes": ["Coordinates of k are in the reciprocal axes of the conventional cell."], "structure": {"cell": {"a": 10.876, "b": 6.374, "c": 7.635, "beta": 102.39}, "sites": [["Cs", "4i", 0.3233, 0, 0.2951], ["Rb", "2a", 0, 0, 0], ["K", "2c", 0, 0, 0.5], ["V", "4i", 0.3744, 0, 0.7991], ["O", "2b", 0, 0.5, 0], ["O", "4i", 0.2298, 0, 0.8447], ["O", "8j", 0.1045, 0.2834, 0.3179]], "relaxed_in": "r²SCAN", "starting_structure": "a calculated one from the Open Quantum Materials Database"}, "values": {"band_gap_eV": 5.14, "gap_type": "indirect", "valence_top_at": "zone-boundary point k = (0, 0, 0.5)", "conduction_bottom_at": "zone-boundary point k = (1, 0, 0)", "least_direct_gap_eV": 5.26, "least_direct_gap_at": "zone-boundary point k = (1, 0, 0)", "band_gap_with_spin_orbit_eV": 5.14}, "ground_state": {"method": "r²SCAN", "program": "dft", "energy_above_hull_meV_per_atom": 0, "band_gap_eV": 3.93, "magnetic_order": "none"}, "notes_on_the_results": {"notes": ["Spin–orbit coupling doesn't change the gap in r²SCAN on this structure, and so is taken not to change HSE06's."], "on_the_method": {"known_error": "In our tests on 35 oxides of early transition metals to which it gave over 4 eV, HSE06's gap was always wider than the measured one, mostly an edge of absorption, by 1.0 eV on average."}}, "run_times": {"this_property": ["HSE06 single point with band energies (13 atoms, 3×3×3 k-mesh, bands at 7 k-points): 11 s on 16 vCPUs (AMD EPYC).", "r²SCAN+SOC single point with band energies (13 atoms, 36 k-points, with a search for the band edges over many further k-points): 19 s on 16 vCPUs (Intel Xeon).", "Together these used 8.0 vCPU-minutes.", "Of these, the runs added for a study of the band edges with spin–orbit coupling (methods run: r²SCAN+SOC) used 5.1 vCPU-minutes.", "A calculation may also rest on runs that weren't added for it."]}}